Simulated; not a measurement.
{"formula": "Ir2FeGa", "space_group": "P4/mmm", "property": "orbital make-up of the electronic states", "method": {"name": "r²SCAN, with Löwdin's projections of the states", "program": "our DFT code", "known_error": "In our tests on 61 crystals, our DFT code and VASP agreed within 0.05 eV on a centre and 1 point on a share nine times in ten, but another choice of orbitals often changes a share by 10 to 60% of itself, and typically moves a centre by 0.1 eV, or by 0.3 for an early metal's d and 0.7 for a metal's p."}, "notes": ["Our DFT code projects the states on free atoms' orbitals, made orthogonal by Löwdin's method, and our own script averages over energy, so counts and shares are approximate.", "A shell's centre is the mean energy of the middle 80% of its filled states, over all its element's atoms, and its marks are the means around their 10% and 90% points. Its count includes its share of the bonds, so a formally empty shell has one too.", "Energies are from the Fermi level, and states are counted down to −12 eV, or −17 for Ga 4s and Ga 4p. A shell may have gaps between its marks, so its centre is a mean and needn't be a level. Weight in a distant band can pull a mark far out, and the centre too.", "Densities of states are of both spins, and are converged to about 5%, except beside narrow peaks and in dips. Those at the Fermi level are averaged over about 0.1 eV, so beside a steep edge they take in its tail.", "The rest of the states lies in shells that aren't named, such as most elements' outer s, or in no orbital, as between the atoms. Most metals' empty p shells aren't projected on, so their neighbours' counts and shares take in part of that weight.", "These states are calculated without spin–orbit coupling, which would split Ir 5d.", "The remaining notes are on the crystal's structure and ground state.", "r²SCAN puts the magnetic metals Cr, Fe and Co too low in energy beside many of their compounds, so one that has been made can seem unstable, most of all where that element is among its competing phases.", "r²SCAN can give a metal moments that are too large, or that the real one lacks, and can choose the wrong order."], "values": {"filled_shells": {"Ir 5d": {"electrons_per_atom": 8.1, "centre_eV": -3.6, "lower_mark_eV": -6.3, "upper_mark_eV": -1.4}, "Fe 3d": {"electrons_per_atom": 6.4, "centre_eV": -4.17, "lower_mark_eV": -6.1, "upper_mark_eV": -1.6}, "Ga 4s": {"electrons_per_atom": 1.1, "centre_eV": -8.59, "lower_mark_eV": -11.2, "upper_mark_eV": -4.3}, "Ga 4p": {"electrons_per_atom": 2.3, "centre_eV": -5.34, "lower_mark_eV": -9.3, "upper_mark_eV": -2.0}}, "states_at_the_fermi_level_per_eV_per_atom": 0.27, "mean_states_per_eV_per_atom_in_ranges_from_the_fermi_level": {"−1.5 to 0 eV": 0.45, "−0.3 to 0 eV": 0.29, "0 to 0.3 eV": 0.35, "0 to 1.5 eV": 0.88}, "shares_at_the_fermi_level_percent": {"Fe 3d": 44, "Ir 5d": 39, "Ga 4p": 7, "Ga 4s": 1, "the rest": 9}, "states_at_the_fermi_level_per_eV_per_atom_of_its_element": {"Ir 5d": 0.21, "Fe 3d": 0.48, "Ga 4s": 0.011, "Ga 4p": 0.074}}, "structure": {"cell": {"a": 3.021, "c": 5.994}, "sites": [["Ir", "2g", 0, 0, 0.2502], ["Fe", "1c", 0.5, 0.5, 0], ["Ga", "1d", 0.5, 0.5, 0.5]], "relaxed_in": "r²SCAN", "starting_structure": "a calculated one from the Open Quantum Materials Database"}, "ground_state": {"method": "r²SCAN", "program": "our DFT code", "energy_above_hull_meV_per_atom": 22, "magnetic_order": "ferromagnetic"}, "notes_on_the_results": {"notes": ["Within 1.5 eV of the Fermi level the density of states, per eV and atom and averaged over about 0.1 eV, is highest (1.49) at +0.65 eV. Within 1.5 eV of the Fermi level it is lowest (0.23) at −0.75 eV.", "The remaining notes are on the crystal's structure and ground state.", "The crystal lies 22 meV per atom above another structure of this formula, one from the Materials Project in space group Fm-3m."]}, "run_times": {"this_property": ["Our DFT code, r²SCAN single point with density of states (4 atoms, 864 k-points, 5,324-point k-mesh for the density of states, spin-polarised): 93 s on 4 vCPUs (Intel Xeon)."]}}